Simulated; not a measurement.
{"formula": "Sn3(PO4)2", "space_group": "C2/c", "property": "elastic stiffness", "method": {"name": "r²SCAN, from the stresses under small strains with the atoms relaxed, at 0 K", "program": "dft", "known_error": "In our tests of r²SCAN on semiconductors and insulators without moments, the bulk modulus was typically 6% from the measured one (167 crystals), and the shear modulus 4%, mostly too high (57)."}, "notes": ["The values leave out spin–orbit coupling.", "The remaining notes are on the crystal's structure and ground state.", "The gap in r²SCAN is typically 20 to 30% too narrow, by our tests."], "caution": "Some of these results are doubtful; see the notes after them.", "values": {"bulk_modulus_GPa": null, "shear_modulus_GPa": null, "young_modulus_GPa": null, "poisson_ratio": null, "elastically_stable": null, "elastic_constants_GPa": null, "density_g_per_cm3": 4.38}, "measured": ["Measured on Sn3(PO4)2 (amorphous): density 3.823 g/cm³ (290 K)."], "structure": {"cell": {"a": 11.91, "b": 8.5, "c": 9.296, "beta": 118.34}, "sites": [["Sn", "4e", 0, 0.0871, 0.25], ["Sn", "8f", 0.1454, 0.4579, 0.9504], ["P", "8f", 0.2351, 0.2062, 0.6901], ["O", "8f", 0.1188, 0.2738, 0.244], ["O", "8f", 0.1593, 0.3559, 0.6152], ["O", "8f", 0.192, 0.0735, 0.5586], ["O", "8f", 0.2113, 0.1573, 0.833]], "relaxed_in": "r²SCAN", "starting_structure": "a guess, made by putting other elements into another crystal's structure, and relaxing or resizing it with learned potentials"}, "ground_state": {"method": "r²SCAN", "program": "dft", "energy_above_hull_meV_per_atom": 23, "magnetic_order": "none"}, "notes_on_the_results": {"notes": ["A strain of about 1% moves atoms by up to 0.21 Å, too far for the stresses to be taken as linear in it, so there are no reliable elastic constants. The crystal is very soft along that motion, or unstable. Atoms of the site O2, counting that element's sites in the structure's order, move furthest, one of them roughly along [101], under the strain ε₅ = +1.5%, ε₆ = −1.5% (x along a and y in the plane of a and b).", "A linear fit to the stresses all the same gives, in GPa, C₁₁ = 54.4, C₁₂ = 13.1, C₁₃ = 7.7, C₂₂ = 24.0, C₂₃ = 15.9, C₃₃ = 64.9, C₄₄ = −19.9, C₅₅ = 14.5, C₆₆ = −13.7, C₁₅ = 8.0, C₂₅ = −2.1, C₃₅ = −2.9, C₄₆ = −39.2 (atoms relaxed under strains of about 1%, x along a and y in the plane of a and b). By those the crystal would be mechanically unstable, but such a fit can't show that it is. These numbers may be far off, and don't count as results.", "The remaining notes are on the crystal's structure and ground state.", "The crystal lies 23 meV per atom above another structure of this formula, a measured one (COD 2106762) in space group P2_1/c."]}, "run_times": {"this_property": ["r²SCAN relaxation in a fixed cell for the elastic constants, 8 runs (26 atoms, 48 k-points): from 28 s to 2.5 min (both of those: 10 steps) on 16 vCPUs, summing to 9.0 min."]}}